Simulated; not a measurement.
{"formula": "Y2Co3", "space_group": "Cmce", "property": "plasma frequency and Fermi velocity", "method": {"name": "r²SCAN", "program": "The DFT code and BoltzTraP2 26.3.1", "known_error": "In our tests on 28 metals, its plasma frequencies missed the measured ones by 13% in the median and were mostly too high, most of all in the magnets Fe and FeSn, at 1.7 and 2.6 times the measured."}, "notes": ["BoltzTraP2 interpolated the bands from 1730 irreducible k-points. The sums over the Fermi surface are at 300 K, without spin–orbit coupling. The plasma frequency is Drude's, unscreened. All electrons are taken to have one mean free path λ, which isn't calculated. Correlations that make electrons heavier are left out.", "These are the figures of the magnetic order that is given, and can change much with that order.", "The remaining notes are on the crystal's structure and ground state.", "r²SCAN puts the magnetic metals Cr, Fe and Co too low in energy beside many of their compounds, so one that has been made can seem unstable, most of all where that element is among its competing phases.", "r²SCAN can give a metal moments that are too large, or that the real one lacks, and can choose the wrong order."], "values": {"plasma_frequency_eV": 1.74, "rms_fermi_velocity_1e5_m_per_s": 1.68, "resistivity_times_mean_free_path_1e-16_ohm_m2": 30.4, "lowest_plasma_frequency_eV": 1.24, "highest_plasma_frequency_eV": 2.25, "resistivity_times_mean_free_path_along_best_axis_1e-16_ohm_m2": 18.1, "resistivity_times_mean_free_path_along_worst_axis_1e-16_ohm_m2": 59.4}, "structure": {"cell": {"a": 5.863, "b": 9.148, "c": 6.74}, "sites": [["Y", "8f", 0, 0.1725, 0.4066], ["Co", "4a", 0, 0, 0], ["Co", "8e", 0.25, 0.4311, 0.25]], "relaxed_in": "r²SCAN", "starting_structure": "a calculated one, made by putting other elements into a structure from the Materials Project or the Crystallography Open Database and relaxing it with the learned potential PET-OMat"}, "ground_state": {"method": "r²SCAN", "program": "dft", "energy_above_hull_meV_per_atom": 13, "magnetic_order": "antiferromagnetic"}, "notes_on_the_results": {"notes": ["The plasma frequency is 2.25 eV along c, 1.57 along a and 1.24 along b, with a root mean square of 1.74. On their own k-mesh, these sums have 0.74 states per eV and atom at the Fermi level.", "The resistivity times λ is 18.1 × 10⁻¹⁶ Ω m² along c, 37.5 along a and 59.4 along b, with a harmonic mean of 30.4."]}, "run_times": {"this_property": ["r²SCAN single point with band energies, 20 runs (20 atoms, 240 k-points, spin-polarised): from 43 s (bands at 50 k-points) to 1.7 min (bands at 264 k-points) on 16 vCPUs (AMD EPYC), summing to 27 min.", "BoltzTraP2, band interpolation and Boltzmann transport, 5 runs (20 atoms): from 5 s (20 bands, 50 irreducible k-points) to 33 s (20 bands, 1,730 irreducible k-points) on 4 vCPUs (AMD EPYC), summing to 57 s.", "Together these used 7.2 vCPU-hours."]}}